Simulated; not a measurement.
{"formula": "YbBi2O4Br", "space_group": "P4/mmm", "property": "effective masses", "method": {"name": "r²SCAN without spin–orbit coupling or phonons, as the bare bands' conductivity masses, averaged over each edge's carriers at 300 K", "program": "The DFT code and BoltzTraP2 26.3.1"}, "notes": ["A carrier's mass is the harmonic mean over directions.", "The distance to the next band is the least at one k-point, among the states within 0.1 eV of the edge.", "The masses are averaged over magnetic domains.", "Spin–orbit coupling on its heavy atoms can change the masses markedly.", "The moments are held in their order, which a real crystal may have lost at 300 K. Another order, even of nearly the same energy, can halve or double a heavy mass.", "Values are capped at 50 mₑ. A heavier mass is only rough, and the interpolation's noise can make it far too light.", "The remaining notes are on the crystal's structure and ground state.", "r²SCAN binds trivalent Yb too weakly, by about 0.6 eV for each Yb atom beyond its usual error, and divalent YbCl₂ by 0.4, in our tests against measurement. It also puts Yb's filled 4f levels too high, which narrows the gap of a compound of divalent Yb or closes it.", "The ground state's two gaps alone don't show whether spin–orbit coupling has inverted the bands.", "Beside the open 4f shell of trivalent Ce, Eu or Yb, the gap in r²SCAN usually opens at the 4f levels, and was 4 to 8 times too narrow in our tests on five oxides.", "r²SCAN can choose the wrong magnetic order, or give one to a crystal that really has none."], "caution": "Some of these results are doubtful; see the notes after them.", "values": {"electron_mass_mₑ": 32, "electron_masses_by_direction_mₑ": {"in the ab plane": 23, "along c": "over 50"}, "electron_density_of_states_mass_mₑ": 14, "effective_density_of_conduction_states_at_300_K_per_cm3": 1.3e+21, "distance_to_the_next_conduction_band_of_its_spin_eV": 0.95, "hole_mass_mₑ": 4.2, "hole_masses_by_direction_mₑ": {"in the ab plane": 4.6, "along c": 3.5}, "hole_density_of_states_mass_mₑ": 6.1, "effective_density_of_valence_states_at_300_K_per_cm3": 3.8e+20, "distance_to_the_next_valence_band_of_its_spin_eV": 0.02}, "structure": {"cell": {"a": 3.853, "c": 9.241}, "sites": [["Yb", "1a", 0, 0, 0], ["Bi", "2h", 0.5, 0.5, 0.2667], ["O", "4i", 0, 0.5, 0.1462], ["Br", "1b", 0, 0, 0.5]], "relaxed_in": "r²SCAN", "starting_structure": "a measured one from the Crystallography Open Database"}, "ground_state": {"method": "r²SCAN", "program": "dft", "energy_above_hull_meV_per_atom": 0, "magnetic_order": "antiferromagnetic"}, "notes_on_the_results": {"notes": ["Electrons: 23.2 mₑ in the ab plane and 120 along c, with a harmonic mean of 31.6. Their density-of-states mass, with all bands and valleys, is 14.2 mₑ. At the edge's own wavevector, the next band of its spin lies 1.48 eV higher. Among the states within 0.1 eV of the edge, that vertical distance falls to about 0.95 eV.", "The gap of these bands, 0.88 eV, is well under HSE06's, 2.37, so their edges may be other states than the real ones, or have other shapes.", "The magnetic cell is twice as large as the crystal's primitive cell. That folds the bands, so the next band can be the same one, brought from another wavevector."], "on_the_method": {"known_error": "We have no test on magnets or on bands as narrow as its electrons' and holes', whose masses depend strongly on the functional, and whose real carriers often hop as small polarons."}}, "run_times": {"this_property": ["r²SCAN single point with band energies, 6 runs (16 atoms, 144 k-points, spin-polarised): from 22 s (bands at 1 k-point) to 63 s (bands at 320 k-points) on 16 vCPUs (AMD EPYC), summing to 4.1 min.", "BoltzTraP2, band interpolation and Boltzmann transport (16 atoms, 12 bands, 523 irreducible k-points): 6 s on 4 vCPUs (Intel Xeon).", "Together these used 66 vCPU-minutes."]}}